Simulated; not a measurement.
{"formula": "Sb2TeS5", "space_group": "Cmcm", "property": "spin–orbit splittings at the band edges", "method": {"name": "r²SCAN with spin–orbit coupling", "program": "dft", "known_error": "In our tests on 11 semiconductors with no atom heavier than tellurium, r²SCAN's split-off energies were typically 5% under the measured ones (in Carrier and Wei, arXiv:cond-mat/0403409), while its gaps are usually too narrow, and its spin splittings have had only one test against measurement (Sakano et al., arXiv:1205.3005)."}, "notes": ["The bands, and so the gap, were made self-consistent with spin–orbit coupling, with no atom moved.", "The crystal has an inversion, which with time reversal keeps every level twofold, so no band's spins are split.", "Coordinates of k are in the reciprocal axes of the conventional cell.", "The remaining notes are on the crystal's structure and ground state.", "Without spin–orbit coupling, a narrow gap in r²SCAN+rVV10 of a compound of Sb, Te, Hg or Tl can be too wide as well as too narrow."], "values": {"r²SCAN_gap_without_the_coupling_eV": 0.43, "r²SCAN_gap_with_the_coupling_eV": 0.41, "valence_top_at": "near k = (0.39, 0.99, 0.01)", "conduction_bottom_at": "near k = (0.51, 0.01, 0)", "valence_spin_splitting_meV": 0, "valence_spin_splitting_coefficient_α_eV_Å": 0, "conduction_spin_splitting_meV": 0, "conduction_spin_splitting_coefficient_α_eV_Å": 0}, "structure": {"cell": {"a": 5.376, "b": 14.383, "c": 12.362}, "sites": [["Sb", "8f", 0, 0.1677, 0.0648], ["Te", "4c", 0, 0.8305, 0.25], ["S", "4c", 0, 0.289, 0.25], ["S", "8f", 0, 0.0589, 0.609], ["S", "8f", 0, 0.3082, 0.5488]], "relaxed_in": "r²SCAN+rVV10", "starting_structure": "a calculated one from the Alexandria database"}, "ground_state": {"method": "r²SCAN+rVV10", "program": "dft", "energy_above_hull_meV_per_atom": 120, "magnetic_order": "none"}, "notes_on_the_results": {"notes": ["Without the coupling, neither edge is a threefold level that lies clear of the other bands, so no split-off energy is given."]}, "run_times": {"this_property": ["r²SCAN single point, 2 runs (16 atoms): 10 s (24 k-points) and 17 s (80 k-points) on 4 vCPUs (AMD EPYC).", "r²SCAN single point with band energies, 3 runs (16 atoms, 72 k-points): from 7 s (bands at 23 k-points) to 13 s (bands at 73 k-points) on 16 vCPUs (AMD EPYC), summing to 27 s.", "r²SCAN+SOC single point with band energies (16 atoms, 40 k-points, with a search for the band edges over many further k-points): 36 s on 16 vCPUs (AMD EPYC).", "Together these used 19 vCPU-minutes."]}}